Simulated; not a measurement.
{"formula": "Ca3Pd3Ag", "space_group": "Cmcm", "property": "Bader charges", "method": {"name": "r²SCAN, with Bader's analysis of the density", "program": "our DFT code", "known_error": "In our tests on over 100 crystals, our DFT code's and VASP's mean charges of an element differed by 0.01 e in the median, and by about 0.3 e at most, in perchlorates, where our DFT code's match a calculation with all the electrons."}, "notes": ["Sites are numbered by element in the order of the structure's list, and are given only where an element's atoms differ by 0.05 e or more.", "A Bader charge is not an oxidation state: in a salt it's usually smaller, and in an alloy it also counts how the atoms share the space.", "Our own script averages the atoms' charges, and gives any maximum of the density on a bond between two like atoms of a non-metal or metalloid to those atoms.", "Electrons between the atoms, as in an electride, count as an atom's unless the density has a maximum there."], "structure": {"cell": {"a": 4.316, "b": 10.376, "c": 14.03}, "sites": [["Ca", "4c", 0, 0.0232, 0.25], ["Ca", "8f", 0, 0.302, 0.1016], ["Pd", "4c", 0, 0.7377, 0.25], ["Pd", "8f", 0, 0.4082, 0.594], ["Ag", "4a", 0, 0, 0]], "relaxed_in": "r²SCAN", "starting_structure": "a calculated one from the Alexandria database"}, "values": {"mean_charges_e": {"Ca": 1.36, "Pd": -1.19, "Ag": -0.51}, "charges_of_unlike_sites_e": {"Pd1": -1.42, "Pd2": -1.07}, "mean_basin_volumes_Å3": {"Ca": 14.7, "Pd": 29.3, "Ag": 25.2}}, "ground_state": {"method": "r²SCAN", "program": "our DFT code", "energy_above_hull_meV_per_atom": 17, "magnetic_order": "none"}, "run_times": {"this_property": ["Our DFT code, r²SCAN single point with Bader charges (14 atoms, 288 k-points): 29 s on 16 vCPUs (Intel Xeon)."]}}